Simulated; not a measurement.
{"formula": "Sr4CaY3Te8", "space_group": "R-3m", "property": "relaxed structure and formation energy", "method": {"name": "r²SCAN+rVV10", "program": "dft"}, "notes": ["A learned potential took the relaxation's first steps, and DFT finished it. No distortion of lower symmetry was looked for, except any that an order of spins or orbitals brings, so the crystal may be unstable against one.", "The values with spin–orbit coupling rest on a further run, with no atom moved. All the others leave it out.", "The hull is built from a list of measured and predicted phases of these elements, in the same method. Most of those were relaxed by a learned potential and then loosely by DFT, which in a few left the potential's cell as it was.", "In our tests the cohesive energies of 22 transition metals missed by 0.4 eV per atom on average, and a compound carries its elements' errors in proportion.", "The states at the Fermi level are averaged over about 0.1 eV.", "A label such as Sr1 counts that element's sites, in the structure's order.", "Our list of phases has no other structure of this formula, so none was compared."], "values": {"formation_energy_eV_per_atom": -1.819, "energy_above_hull_meV_per_atom": 33, "cohesive_energy_eV_per_atom": 4.51, "band_gap_eV": 0.0, "states_at_fermi_level_per_eV_per_atom": 0.4, "unenhanced_sommerfeld_coefficient_mJ_per_K2_per_mol_of_atoms": 0.94, "density_g_per_cm3": 5.33, "volume_Å3_per_atom": 32.68, "magnetic_order": "none", "formation_energy_with_spin_orbit_eV_per_atom": -1.811, "band_gap_with_spin_orbit_eV": 0.0, "states_at_fermi_level_with_spin_orbit_per_eV_per_atom": 0.4, "dimensions_of_bonding": 3, "is_polar": false, "nearest_neighbours_Å": {"Y–Te": 3.12, "Ca–Te": 3.14, "Sr–Te": 3.26}, "neighbours": {"Sr1": "6 Te at 3.26 Å [SrTe₆ octahedron, angles 86 to 94°]", "Sr2": "6 Te at 3.28 Å [SrTe₆ octahedron, angles 87 to 93°]", "Ca": "6 Te at 3.14 Å [CaTe₆ octahedron]", "Y": "6 Te at 3.12 Å [YTe₆ octahedron]", "Te1": "3 Y at 3.12 Å and 3 Sr at 3.28 Å", "Te2": "2 Y at 3.12 Å, 1 Ca at 3.14 Å and 3 Sr (1 at 3.26 and 2 at 3.28 Å)"}, "lowest_mixture_of_other_formulas": [{"formula": "SrTe", "space_group": "Fm-3m", "share_of_atoms": 0.5, "formation_energy_eV_per_atom": -2.04, "structure_is_from": "the Materials Project"}, {"formula": "YTe", "space_group": "P6_3/mmc", "share_of_atoms": 0.375, "formation_energy_eV_per_atom": -1.578, "structure_is_by_analogy": true}, {"formula": "CaTe", "space_group": "Fm-3m", "share_of_atoms": 0.125, "formation_energy_eV_per_atom": -1.927, "structure_is_from": "the Materials Project"}], "energy_above_that_mixture_meV_per_atom": 33}, "structure": {"cell": {"a": 8.994, "c": 22.394}, "sites": [["Sr", "3a", 0, 0, 0], ["Sr", "9e", 0.5, 0, 0], ["Ca", "3b", 0, 0, 0.5], ["Y", "9d", 0.5, 0, 0.5], ["Te", "6c", 0, 0, 0.244], ["Te", "18h", 0.1653, 0.8347, 0.0891]], "relaxed_in": "r²SCAN+rVV10", "before_relaxation": {"source": "a calculated one from the Alexandria database", "space_group": "R-3m", "cell": {"a": 9.057, "c": 22.579}, "sites": [["Sr", "3a", 0, 0, 0], ["Sr", "9e", 0.5, 0, 0], ["Ca", "3b", 0, 0, 0.5], ["Y", "9d", 0.5, 0, 0.5], ["Te", "6c", 0, 0, 0.2438], ["Te", "18h", 0.1652, 0.8348, 0.0893]]}}, "notes_on_the_results": {"notes": ["Through its 6 Te, Sr1 shares edges with 6 Sr and 6 Y, and corners with 6 Ca. Through its 6 Te, Sr2 shares edges with 6 Sr, 2 Ca and 4 Y, and corners with 6 Y. Through its 6 Te, Ca shares edges with 6 Sr and 6 Y, and corners with 6 Sr. Through its 6 Te, Y shares edges with 6 Sr, 2 Ca and 4 Y, and corners with 6 Sr.", "The formation energy is relative to fcc Sr (ferromagnetic in r²SCAN+rVV10, unlike the real metal; the moments lower that metal by about 8 meV per Sr atom), fcc Ca, hcp Y (ferromagnetic in r²SCAN+rVV10, unlike the real metal; the moments lower that metal by about 40 meV per Y atom) and trigonal Te.", "The YTe in the mixture lies 35 meV per atom below a measured form, which is in space group Fm-3m (COD 9008769).", "No lower state came from starting with parallel or opposed spins. The first, coarse run had moments, which died in the relaxation."], "on_the_method": {"known_error": "On compounds with a large volume per atom in our tests, it missed measured formation enthalpies by 0.06 eV per atom and volumes by 1.7% on average. Its competing phases and elements may have used any of our builds. Put on one zero, their energies agreed within 0.13 meV per atom in nine of ten, but about one magnetic run in fifty ended in another state."}}, "run_times": {"relaxation_and_ground_state": ["The learned potential PET-MAD, first guess at the structure, which DFT may not use (16 atoms): 14 s on 4 vCPUs (AMD EPYC).", "r²SCAN+rVV10 single point, 2 runs (16 atoms): 23 s (4×4×4 k-mesh, light settings) and 26 s (16 k-points, spin-polarised) on 4 vCPUs (Intel Xeon).", "r²SCAN+rVV10 single point, 7 runs: from 7 s (16 atoms, 4×4×4 k-mesh, spin-polarised, light settings) to 26 s (32 atoms, 32 k-points, spin-polarised, light settings) on 16 vCPUs (AMD EPYC), summing to 89 s.", "r²SCAN+rVV10 relaxation, 2 runs (16 atoms, 4×4×4 k-mesh, spin-polarised, 5 steps): 16 to 19 s each on 16 vCPUs (AMD EPYC).", "r²SCAN+rVV10 single point with band energies (16 atoms, 108 k-points, bands at 60 k-points): 17 s on 16 vCPUs (AMD EPYC).", "r²SCAN+rVV10 single point with density of states (16 atoms, 50 k-points, 400-point k-mesh for the density of states): 13 s on 16 vCPUs (AMD EPYC).", "r²SCAN+rVV10+SOC single point with density of states (16 atoms, 50 k-points, 400-point k-mesh for the density of states): 41 s on 16 vCPUs (AMD EPYC).", "Together these used 56 vCPU-minutes."]}}